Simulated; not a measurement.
{"step": "Si3H8* → SiH3SiH2* + SiH3*", "covered_by": "Cl*, 7 in the cell, or 7.2 a nm²", "face": "CsCl-type RuSi(110)", "about": "Part of a network of reactions for the thermal atomic layer deposition of RuSi on itself. The slab was cut from the crystal at rev-vdW-DF2's lattice (a = 2.931 Å), and is 6.3 Å thick, with its lowest 50% of atoms held and Ru and Si outermost. In rev-vdW-DF2 it had the lowest surface energy of 8 endings of 5 low-index faces that aren't polar, each in its smallest cell, at chemical potentials midway between those of the film's equilibria with its two neighbouring solids. In rev-vdW-DF2's tests of this slab with Cl, CO and an adatom, a finer k-mesh than the energies' moved an energy of adsorption by up to 0.03 eV (1.5%), a wider cell (where the site was the same) by 0.02 eV (1.1%), and more held layers by 0.04 eV (2.2%), where the percentages are of those energies' mean size. The film is taken to be this form of the crystal, though it may grow in another, or be amorphous.", "method": "Plane-wave PAW DFT in our DFT code. rev-vdW-DF2 made the structures and vibrations, from starts that learned potentials proposed, and r²SCAN+rVV10, optB88-vdW and RPBE are single points on those structures. optB88-vdW is close kin to rev-vdW-DF2, so their agreement shows little. RPBE has no dispersion, so it binds large fragments too weakly, to the slab and to each other. A star marks what is adsorbed. Energies are electronic, with no zero-point energy unless they say so. PET-MAD ran with D3 dispersion. The slab is Ru32Si32, with its lowest 32 atoms held, in a cell of 0.97 nm² by 25 Å, with a dipole correction. Its k-mesh is 2×2 shifted for structures and 3×3 for energies, which are extrapolated from a Gaussian smearing of 0.2 eV. Each energy had a search for lower electronic states. rev-vdW-DF2's also tested for a magnet, and the other methods have spin only where it found one. In a bond or a structure the slab's atoms are marked (s) and the layer's (l), and z is from the slab's highest atom under the layer alone. Atoms count as bonded within 1.22 times the sum of their covalent radii plus 0.1 Å, and hollows of different stacking aren't told apart. Wavenumbers are with the slab held still, so by the reduced mass the stretch of a bond to one of its atoms is too low, by up to about half where that atom is much the lighter. The layer is held still too, so the stretch of a heavy atom's bond to one of its light atoms can be several times too low. The layer's copies are spectators, and whatever the equation names is added to them. Every structure has that same count, which stay whole on the slab but are arranged anew, and its energy is taken against the layer alone, as its own search arranged it, which needn't be the lowest way. What is added can squeeze the spectators into the rest of a small cell, which can cost more than on a wide face at this coverage. Only a metal atom that is added, bare or in a complex, may bond to spectators, and not if one of its ligands is their like. Any other bond to one counts as another species, and so as another step. Whether such a layer would form, or last at a process's temperature, isn't tested here. Each reactant and product is at its lowest found, in a cell of its own with the whole layer. But Si3H8* was sought by landing the free molecule, so a lower form may lie behind a barrier. A path may pass through such a form, and the values still count from the given one.", "the_layer_alone_in_rev-vdW-DF2": {"copies_by_their_bonds": {"Cl to 1 Ru and 1 Si": 4, "Cl to 1 Ru": 1, "Cl to 2 Ru and 1 Si": 1, "Cl to 1 Si": 1}}, "search": "The learned potential PET-MAD began 18 scans and 40 guesses with the bonds half made, tried tops in 64 further arrangements of the spectators, and refined the lowest. A further search put DFT's top on the clean face among the spectators. DFT tried only the lowest few paths, and a lower one may exist. Moves between sites, of the spectators too, are taken to be faster than the step.", "known_errors": ["Against 15 barriers of small molecules on Ru, Rh, Ir and NiAl, derived from measurements (three are those of functionals that match molecular beams, one of them RPBE), the mean absolute error was 0.41 eV (46% of the mean size) in rev-vdW-DF2, 0.50 (55%) in r²SCAN+rVV10, 0.35 (39%) in optB88-vdW and 0.16 (18%) in RPBE. On average rev-vdW-DF2 put the 7 from the gas 0.56 eV (77%) too low, the 5 splittings on the surface 0.29 eV (31%) too low and the 3 recombinations 0.28 eV (22%) too high. In rev-vdW-DF2, 29 differences between them of over 0.2 eV (0.87 on average) were 58% off, and 86% had the right sign. So rev-vdW-DF2 missed our pass mark (0.2 eV and 25%, with differences under 50% off and 85% right in sign). RPBE met it. Trends between faces are barely tested. No measured case had a halogen, a precursor or a large ligand, or was on Mo or a silicide.", "That check is of clean faces. Among spectators only two values were checked, water's binding among O on Ru and CO's barrier to burning among O on Rh (with 0.44 of a layer, against the measured 0.5), and the mean absolute error was 0.18 eV (20% of the mean size) in rev-vdW-DF2, 0.33 (37%) in r²SCAN+rVV10, 0.18 (21%) in optB88-vdW and 0.27 (30%) in RPBE. These are too few for a pass.", "A lower arrangement may exist. A fragment that is no step's reactant has seldom had such a start.", "Of 161 random states and tops on covered faces, a search twice as long from another seed found one lower by over 0.1 eV for 29 (18%), by 1.12 eV at most, and only a higher one for 25. It found one for 1 of the 2 that had none.", "In 14 random cases with no spin in the narrower cells, VASP's r²SCAN+rVV10 gave the saddles' heights over their two ends within 0.008 eV of this program's on average (1.0% of their mean size), and 0.04 eV at worst."], "outcome": "On the lowest proposed path DFT couldn't converge this step's saddle, so the barrier is only an estimate, which may be too high or too low. The top is no stationary point: DFT relaxed it with its reacting coordinates held where PET-MAD's path was highest, and with springs on any other bond within the adsorbate that was about to part. ", "top_above_the_reactants_eV": {"clean": {"rev-vdW-DF2": 1.17, "r²SCAN+rVV10": 1.36, "optB88-vdW": 1.05, "RPBE": 1.13}}, "top_above_the_free_molecule_eV": {"clean": {"rev-vdW-DF2": -2.69, "r²SCAN+rVV10": -2.87, "optB88-vdW": -2.43, "RPBE": -1.23}}, "top_above_the_products_eV": {"clean": {"r²SCAN+rVV10": 1.32, "optB88-vdW": 1.09, "RPBE": 1.22}}, "in_rev-vdW-DF2": {"apart": {"Si3H8*": "Si to 2 Ru and 1 Si (×2); H to 1 Ru (×4)", "SiH3SiH2*": "Si to 2 Ru and 1 Si (×2); H to 1 Ru", "SiH3*": "Si to 2 Ru and 1 Si; H to 1 Ru"}, "at_the_top": {"bonds_to_the_slab_Å": {"Si5–Ru(s)": [2.34, 2.34], "Si5–Si(s)": [2.77, 2.81], "H6–Ru(s)": [1.66], "H7–Ru(s)": [1.66], "Si8–Si(s)": [2.3], "Si8–Ru(s)": [2.44, 2.44], "H9–Ru(s)": [1.68], "H10–Ru(s)": [1.68]}, "own_bonds_Å": {"Si1–H2": 1.49, "Si1–H3": 1.49, "Si1–H4": 1.49, "Si1–Si5": 2.35, "Si5–H6": 1.77, "Si5–H7": 1.77, "Si8–H9": 1.76, "Si8–H10": 1.76, "Si8–H11": 1.48}, "bader_charge_e": 0.87, "bader_charges_e": {"Si1": 2.32, "Si5": 0.71, "Si8": 1.51}, "work_function_eV": {"the_layer_alone": 5.92, "with_it": 5.16}, "wavenumbers_cm-1": "87i 64 97 154 204 232 246 252 333 442 455 490 502 514 517 534 559 658 816 867 897 900 941 961 1001 1757 1760 1805 1821 2169 2193 2196 2211", "to_the_nearest_spectators_Å": ["H7–Cl(l) 2.67", "H6–Cl(l) 2.67", "Si8–Cl(l) 3.05"], "structure_Å": "Si1 0.00 0.00 3.56; H2 1.28 0.61 4.01; H3 -0.14 -1.41 4.01; H4 -1.17 0.82 3.98; Si5 0.01 -0.01 1.21; H6 -1.20 -1.29 1.06; H7 0.81 1.56 1.06; Si8 -3.04 2.15 1.06; H9 -3.06 3.91 1.07; H10 -4.71 1.58 1.06; H11 -3.01 2.12 2.54; Si(s) -1.73 1.21 -0.58; Si(s) 1.61 -1.15 -0.80; Ru(s) 0.84 1.26 -0.57; Ru(s) -0.92 -1.21 -0.57; Ru(s) -4.68 1.45 -0.61; Ru(s) -2.94 3.93 -0.61; Cl(l) 2.95 3.01 1.73; Cl(l) -1.87 -3.79 1.73; Cl(l) -0.46 3.45 2.05"}}, "doubts": ["The barrier to getting through the layer from the gas has no estimate here, and may be what limits this step.", "Some of these results are doubtful; see the notes after them."], "notes_on_the_results": {"doubts": ["Si3H8*, with the layer, moves an atom of the slab by about 0.78 Å, so it doesn't simply lie on the face as that was cut.", "On PET-MAD 13 of 112 starts of Si3H8* broke up, so it may split where it reaches the slab, as most of those starts put it in a ready hole in the layer. Its state is only the lowest that stayed whole.", "On PET-MAD 82 of 112 starts of Si3H8* on the clean face broke up, so it may split as it lands. Its state is only the lowest that stayed whole.", "SiH3SiH2*, with the layer, moves an atom of the slab by about 0.85 Å, so it doesn't simply lie on the face as that was cut.", "SiH3SiH2* on the clean face is 0.63 eV higher in rev-vdW-DF2 in the lowest pose found with no bond past the usual limit.", "In rev-vdW-DF2 1 of 6 starts of SiH3SiH2* on the clean face didn't stay as they were. The lowest of those became SiH2SiH2* + H*, 0.37 eV above the given state, which may be short-lived.", "The top, with the layer, moves an atom of the slab by about 0.83 Å, so it doesn't simply lie on the face as that was cut."]}, "run_times": ["a search for a fragment's layers with the learned potential PET-MAD (80 atoms): 1,948 s on 16 vCPUs (AMD EPYC).", "anneals by molecular dynamics, and relaxations with a learned potential, and not DFT (71 atoms): 162 s on one shared H100.", "relaxations with a learned potential, and not DFT (71 atoms): 2 s on one shared H100.", "rev-vdW-DF2 relaxation of a slab in our DFT code, 5 runs (71 atoms): 51 to 118 s each on 16 vCPUs (AMD EPYC).", "rev-vdW-DF2 single point on a slab in our DFT code, with a search for lower electronic states, 4 runs (71 to 82 atoms): 20 to 397 s each on 16 vCPUs (AMD EPYC, Intel Xeon).", "a search for a fragment's poses with the learned potential PET-MAD (75 atoms): 944 s on 16 vCPUs (AMD EPYC).", "a search for a step's saddles with the learned potential PET-MAD, 3 runs (75 to 82 atoms): 572 to 1,375 s each on 16 vCPUs (AMD EPYC, Intel Xeon).", "a search for a fragment's poses among spectators with the learned potential PET-MAD (82 atoms): 1,217 s on 16 vCPUs (Intel Xeon).", "rev-vdW-DF2 search for a saddle and its ends in our DFT code, with the learned potential PET-MAD choosing the steps (82 atoms): 2,293 s on 16 vCPUs (AMD EPYC).", "r²SCAN+rVV10 single point on a slab in our DFT code, with a search for lower electronic states, 2 runs (71 to 82 atoms): 83 to 383 s each on 16 vCPUs (AMD EPYC, Intel Xeon).", "optB88-vdW single point on a slab in our DFT code, with a search for lower electronic states, 2 runs (71 to 82 atoms): 33 to 65 s each on 16 vCPUs (AMD EPYC, Intel Xeon).", "RPBE single point on a slab in our DFT code, with a search for lower electronic states, 2 runs (71 to 82 atoms): 23 to 28 s each on 16 vCPUs (AMD EPYC).", "rev-vdW-DF2 force constants of an adsorbate by finite differences in our DFT code, 2 runs (82 atoms): 450 to 1,190 s each on 16 vCPUs (Intel Xeon)."]}